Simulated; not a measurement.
{"material": "amorphous N₅₂Si₄₈ at 2.539 g/cm³", "nominal_atomic_percent": {"N": 52.0, "Si": 48.0}, "how_its_cells_were_made": "Learned potentials (NEPs) cooled 6 melts of about 100 atoms (starting temperature 4000 to 4500 K) at 7.4 to 30 K/ps, at the stated density. Of several coolings of each, the amorphous one of lowest energy was annealed by the learned potential PET-MAD. The amorphous ones were 4 from NEP89 and 2 from the NEP fitted to PBEsol. VASP, in r²SCAN+rVV10 without spin, then relaxed each glass's atoms at 0 K. Springs hindered gas molecules from forming while it was hot. The density is an input. So fast a quench leaves far more dangling bonds than a real film has, and the composition may really crystallise or unmix.", "cell": "Number 4 of 6. One cell's values scatter about the glass's.", "atoms_in_the_cell": {"N": 52, "Si": 48}, "structure": {"method": "A learned potential's quench, last relaxed in r²SCAN+rVV10 by our DFT code.", "cubic_cell_side_angstrom": 11.074, "positions_angstrom": {"N": [[10.49, 5.07, 9.04], [6.58, 7.93, 0.03], [6.5, 10.14, 2.11], [4.37, 8.17, 9.52], [8.9, 6.69, 4.34], [1.09, 5.78, 6.75], [6.83, 8.46, 4.17], [11.03, 5.78, 2.57], [9.16, 2.52, 6.81], [9.43, 7.9, 10.03], [0.33, 3.7, 0.37], [4.18, 6.06, 0.22], [2.85, 6.48, 2.68], [7.76, 5.09, 6.63], [0.92, 9.13, 5.7], [2.89, 7.93, 6.95], [5.58, 4.64, 7.84], [0.94, 7.11, 4.51], [4.09, 8.87, 4.24], [9.35, 3.95, 2.55], [7.77, 6.23, 9.17], [1.66, 9.02, 2.76], [1.73, 4.47, 4.3], [7.12, 9.34, 8.89], [1.49, 3.8, 8.89], [8.55, 8.11, 1.87], [5.38, 9.01, 6.79], [10.08, 10.41, 9.23], [7.85, 3.5, 9.21], [4.53, 8.37, 1.78], [0.03, 0.41, 6.76], [1.77, 0.85, 8.69], [9.69, 5.94, 0.42], [0.89, 2.86, 6.43], [4.12, 10.68, 8.89], [10.41, 2.07, 9.14], [0.35, 0.22, 2.37], [8.1, 10.38, 0.21], [5.25, 2.77, 10.0], [10.13, 4.46, 5.17], [0.01, 8.88, 0.56], [7.75, 3.2, 4.49], [10.1, 1.56, 4.37], [3.6, 2.4, 7.71], [2.15, 6.36, 9.26], [2.19, 10.82, 0.34], [8.6, 0.97, 2.54], [1.56, 9.12, 9.28], [3.04, 10.76, 6.34], [6.65, 1.68, 0.59], [9.89, 9.44, 3.79], [7.79, 1.05, 9.09]], "Si": [[10.41, 4.67, 1.37], [8.52, 8.21, 3.6], [0.03, 3.54, 9.77], [2.49, 10.56, 9.74], [3.12, 5.11, 10.17], [1.34, 10.78, 5.74], [0.72, 4.43, 5.68], [2.78, 7.86, 8.73], [3.47, 0.65, 7.68], [1.05, 9.99, 1.46], [5.89, 5.14, 6.09], [0.0, 0.57, 8.48], [6.87, 2.23, 10.03], [1.69, 0.89, 3.43], [4.94, 2.26, 0.66], [9.81, 7.65, 0.8], [4.69, 3.47, 2.79], [0.47, 8.74, 4.08], [8.89, 2.49, 3.39], [9.74, 5.31, 3.7], [8.27, 10.57, 9.59], [5.32, 9.35, 8.53], [5.54, 9.08, 3.15], [7.2, 4.85, 8.33], [4.44, 3.67, 8.77], [8.64, 3.81, 5.81], [9.97, 0.13, 3.31], [3.18, 8.16, 2.86], [10.92, 9.08, 9.92], [1.41, 7.45, 6.13], [8.83, 2.3, 8.46], [7.43, 0.41, 1.42], [2.32, 3.14, 3.25], [1.43, 5.91, 3.43], [8.72, 6.84, 6.24], [3.76, 5.31, 1.75], [4.86, 7.65, 0.14], [1.89, 2.58, 7.83], [5.97, 2.96, 4.84], [9.39, 6.09, 9.82], [10.57, 1.83, 5.99], [2.96, 1.2, 1.2], [3.82, 9.15, 6.0], [1.02, 5.41, 8.4], [7.36, 9.06, 1.05], [2.16, 3.62, 0.82], [6.46, 7.8, 5.84], [7.56, 7.86, 9.66]]}}, "density": {"method": "It's an input.", "g_per_cm3": 2.54}, "pressure": {"method": "The static pressure at that density, in r²SCAN+rVV10 by our DFT code.", "known_error": "It was within 1.5 GPa of VASP's in 19 films. It depends on the quench, and isn't a prediction of a deposited film's stress.", "gpa": -6.5}, "thermal_conductivity": {"method": "Calculated by the harmonic theory of Allen and Feldman, in r²SCAN+rVV10 without spin, by our plane-wave PAW DFT code. That relaxed the cell's atoms again at its volume, to 0.003 eV/Å, and found its force constants by perturbation theory, at 500 eV and the k-point (¼, ¼, ¼). They were interpolated to 4×4×4 wavevectors, with the long-ranged forces of the Born charges. A mode's diffusivity sums its couplings to the others by the heat flux, and we gave that sum's delta function a Gaussian's standard deviation of 1.7 meV, which is four spacings of the lower half of the modes. The modes have Bose–Einstein statistics, and the structure is frozen at every temperature. Anharmonicity, the long free paths of sound waves, any electrons' heat and a film's interfaces are left out.", "known_error": "It failed its check, and can read far too low. For 17 films of silicon nitride, silicon and carbon at room temperature, it gave a median 0.7 of the measured value, and 0.4 to 1.0 for eight in ten. It told them apart no better than one constant does. Hydrogenated silicon came out at a third of the measured value, and a bulk diamond-like carbon at under a tenth. Three carbon films read 0.8 to 1.5 at room temperature, and 0.4 to 0.9 at 100 K.", "cautions": ["Some of these results are doubtful; see the notes after them."], "at_300_k_w_per_m_k": 1.13, "along_x_y_and_z_at_300_k_w_per_m_k": [1.03, 1.14, 1.23], "by_temperature_w_per_m_k": {"100 K": 0.445, "150 K": 0.697, "200 K": 0.887, "250 K": 1.03, "300 K": 1.13, "400 K": 1.27, "500 K": 1.35, "600 K": 1.4}, "notes_on_the_results": {"cautions": ["In this cell, halving or doubling the Gaussian changes the value at 100 K by 20%."]}}, "dielectric_response": {"method": "Perturbation theory in r²SCAN+rVV10 by our DFT code, on a shifted 2×2×2 mesh, with the ions' part from the harmonic modes at Γ. One soft mode can dominate that part in a cell.", "known_error": "These weren't checked against measurements, and defect levels in a quenched cell's gap can inflate them. In 16 cells the electronic constant was a median 7% above that of a method in VASP, and the static one 11%.", "electronic_dielectric_constant": 6.04, "static_dielectric_constant": 10.7, "mean_born_charges_e": {"N": -2.63, "Si": 2.85}}, "notes_on_the_results": {"remarks": ["The cells that count have small voids, as 2% of their volume lies over 2.5 Å from any atom."]}, "run_times": ["r²SCAN+rVV10 relaxation, perturbation theory with a field and Allen–Feldman sums in our DFT code (100 atoms): 700 s on 16 vCPUs (AMD EPYC)."]}